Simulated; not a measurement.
{"formula": "Cs2NiPd3F12", "space_group": "C2/m", "property": "Bader charges", "method": {"name": "r²SCAN+U (U = 2.4 eV on Ni), with Bader's analysis of the density", "program": "our DFT code", "known_error": "In our tests on over 100 crystals, our DFT code's and VASP's mean charges of an element differed by 0.01 e in the median, and by about 0.3 e at most, in perchlorates, where our DFT code's match a calculation with all the electrons."}, "notes": ["Sites are numbered by element in the order of the structure's list, and are given only where an element's atoms differ by 0.05 e or more.", "A Bader charge is not an oxidation state: in a salt it's usually smaller, and in an alloy it also counts how the atoms share the space.", "Our own script averages the atoms' charges, and gives any maximum of the density on a bond between two like atoms of a non-metal or metalloid to those atoms.", "The remaining notes are on the crystal's structure and ground state.", "r²SCAN+U can choose the wrong magnetic order, or give one to a crystal that really has none."], "caution": "The crystal's structure or ground state is in some doubt; see the notes after the results.", "values": {"mean_charges_e": {"Cs": 0.95, "Ni": 1.53, "Pd": 1.52, "F": -0.67}, "charges_of_unlike_sites_e": {"Pd1": 1.37, "Pd2": 1.6, "F1": -0.73, "F2": -0.68, "F3": -0.66, "F4": -0.63}, "mean_basin_volumes_Å3": {"Cs": 39.2, "Ni": 8.7, "Pd": 13.1, "F": 14.6}}, "structure": {"cell": {"a": 12.679, "b": 7.924, "c": 7.316, "beta": 124.9}, "sites": [["Cs", "4i", 0.3727, 0, 0.6403], ["Ni", "2a", 0, 0, 0], ["Pd", "2c", 0, 0, 0.5], ["Pd", "4e", 0.25, 0.25, 0], ["F", "4i", 0.0841, 0, 0.3212], ["F", "4i", 0.3251, 0, 0.055], ["F", "8j", 0.1188, 0.1909, 0.0526], ["F", "8j", 0.1316, 0.2081, 0.6769]], "relaxed_in": "r²SCAN+U (U = 2.4 eV on Ni)", "starting_structure": "a calculated one from the Alexandria database"}, "ground_state": {"method": "r²SCAN+U", "program": "our DFT code", "energy_above_hull_meV_per_atom": 22, "magnetic_order": "antiferromagnetic", "kind_of_order_is_decided_in_this_method": false}, "notes_on_the_results": {"notes": ["The remaining notes are on the crystal's structure and ground state.", "The crystal's relaxation began in space group R-3m with 18 atoms in the primitive cell, and didn't keep that symmetry.", "The magnetic order is undecided, since the lowest states are too close to rank with confidence.", "Against the structure on which the magnetic orders were first compared, the lowest one's relaxation strains the crystal by up to 4.4% and shifts atoms by up to 0.16 Å.", "The crystal has moments on Pd, which has no U, and in our tests on such compounds the gap in r²SCAN+U was typically a third of HSE06's."]}, "run_times": {"this_property": ["Our DFT code, r²SCAN+U single point with Bader charges (36 atoms, 72 k-points, spin-polarised): 1.8 min on 16 vCPUs (Intel Xeon)."]}}